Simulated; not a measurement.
{"series": "Loss of OH from Zr(OH)3Z as a radical, in the gas", "what_changes": "the ligand Z, which stays", "about": "These values are gathered from the members' own records, and the series may have further members that aren't given here. A pair of members is compared in the methods that have both. The methods disagree on it if two put it in opposite orders, each by more than any stated margin, and it's otherwise too close to tell if one is within that margin. Signs are counted likewise. A percentage is null where the mean size is within the margin. Agreement between methods doesn't show that they're right.", "quantities": [{"quantity": "the reaction's enthalpy at 298 K, in kJ/mol", "methods_and_checks": ["Single points, in Gaussian bases, on PBE0-D3(BJ) structures, with shared vibrational and spin–orbit terms. CCSD(T) is in a triple-zeta basis, with MP2's correction to quadruple zeta. A member may never have been made. The check that follows covers only the members that are marked as within it. On 30 measured transition metals' bond enthalpies (nearly all to F, Cl or methyl, and none of them to Zr or Hf), ωB97M-V is off by a mean of 18 kJ/mol (4.8%), and passes the marks that were set beforehand."], "members": [{"member": "ZrCp(OH)3 (Z = Cp)", "ωB97M-V": 489.5, "PBE0-D3(BJ)": 475.3, "r²SCAN-D4": 481.1, "ωB97M(2)": 490.6, "CCSD(T)": 488.1}, {"member": "Zr(MeCp)(OH)3 (Z = MeCp, methylcyclopentadienyl)", "ωB97M-V": 491.8, "PBE0-D3(BJ)": 477.5, "r²SCAN-D4": 483.7, "ωB97M(2)": 492.9, "CCSD(T)": 490.3}, {"member": "ZrF(OH)3 (Z = F)", "ωB97M-V": 526.6, "PBE0-D3(BJ)": 511.6, "r²SCAN-D4": 513.7, "ωB97M(2)": 525.5, "CCSD(T)": 525.8}, {"member": "ZrCl(OH)3 (Z = Cl)", "ωB97M-V": 521.6, "PBE0-D3(BJ)": 508.2, "r²SCAN-D4": 511.0, "ωB97M(2)": 521.4, "CCSD(T)": 520.5}, {"member": "Zr(NMe2)(OH)3 (Z = NMe2, dimethylamido)", "ωB97M-V": 518.7, "PBE0-D3(BJ)": 501.4, "r²SCAN-D4": 501.8, "ωB97M(2)": 516.5, "CCSD(T)": 514.9}, {"member": "Zr(OH)4 (Z = OH, hydroxo)", "ωB97M-V": 519.2, "PBE0-D3(BJ)": 504.3, "r²SCAN-D4": 506.3, "ωB97M(2)": 517.5, "CCSD(T)": 517.1}], "agreement": {"margin": 4.0, "all methods": {"on_each_member's_sign": {"agree": 6, "disagree": 0}, "on_each_pair's_order": {"agree": 10, "disagree": 0, "too_close_to_tell": 5}}, "PBE0-D3(BJ) against ωB97M-V": {"on_each_member's_sign": {"agree": 6, "disagree": 0}, "on_each_pair's_order": {"agree": 10, "disagree": 0, "too_close_to_tell": 5}, "mean_difference": -14.9, "mean_absolute_difference_as_percent_of_the_mean_size": 2.9, "mean_absolute_difference_in_changes_between_members_as_percent_of_their_mean_size": 8.2}, "r²SCAN-D4 against ωB97M-V": {"on_each_member's_sign": {"agree": 6, "disagree": 0}, "on_each_pair's_order": {"agree": 10, "disagree": 0, "too_close_to_tell": 5}, "mean_difference": -11.6, "mean_absolute_difference_as_percent_of_the_mean_size": 2.3, "mean_absolute_difference_in_changes_between_members_as_percent_of_their_mean_size": 21.7}, "ωB97M(2) against ωB97M-V": {"on_each_member's_sign": {"agree": 6, "disagree": 0}, "on_each_pair's_order": {"agree": 11, "disagree": 0, "too_close_to_tell": 4}, "mean_difference": -0.5, "mean_absolute_difference_as_percent_of_the_mean_size": 0.2, "mean_absolute_difference_in_changes_between_members_as_percent_of_their_mean_size": 9.4}, "CCSD(T) against ωB97M-V": {"on_each_member's_sign": {"agree": 6, "disagree": 0}, "on_each_pair's_order": {"agree": 11, "disagree": 0, "too_close_to_tell": 4}, "mean_difference": -1.78, "mean_absolute_difference_as_percent_of_the_mean_size": 0.3, "mean_absolute_difference_in_changes_between_members_as_percent_of_their_mean_size": 6.6}}}, {"quantity": "the length of the bond that breaks, in Å", "methods_and_checks": ["Relaxed in PBE0-D3(BJ), in the DFT code. On 33 measured gas-phase bond lengths, PBE0-D3(BJ) is off by a mean of 0.009 Å (0.5%), and passes the marks that were set beforehand."], "members": [{"member": "ZrCp(OH)3 (Z = Cp)", "PBE0-D3(BJ)": 1.945}, {"member": "Zr(MeCp)(OH)3 (Z = MeCp, methylcyclopentadienyl)", "PBE0-D3(BJ)": 1.948}, {"member": "ZrF(OH)3 (Z = F)", "PBE0-D3(BJ)": 1.921}, {"member": "ZrCl(OH)3 (Z = Cl)", "PBE0-D3(BJ)": 1.913}, {"member": "Zr(NMe2)(OH)3 (Z = NMe2, dimethylamido)", "PBE0-D3(BJ)": 1.947}, {"member": "Zr(OH)4 (Z = OH, hydroxo)", "PBE0-D3(BJ)": 1.932}]}]}